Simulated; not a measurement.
{"formula": "Cu2SnTe4", "space_group": "I-42m", "property": "optical response and colour of a metal", "method": {"name": "r²SCAN+rVV10", "program": "dft", "known_error": "In our tests on 21 metals, its reflectance near 633 nm missed the measured one by 4 percentage points in the median, but by 19 to 28 in copper, TiN and AuAl₂, and in an earlier test by 38 in VN."}, "notes": ["The spectrum is that of independent particles, without local fields or spin–orbit coupling. The free electrons' damping isn't calculated, but taken as 0.1 eV. The transitions between bands are smeared by 0.1 eV, and their lifetimes, which would smooth peaks and dips, are left out.", "A reflectance is a flat surface's at normal incidence, and the colour is that of its mirror reflection in daylight. They and ε are means over polarisations. The film is free-standing and has that mean ε, and the sunlight is AM1.5G. The sphere is far smaller than the wavelength, and a value for a range is a mean over photon energy. The dip is the lowest clear local minimum from 390 to 750 nm, and its place is only rough.", "r²SCAN+rVV10 puts the filled d bands of Cu too high, so any transitions from them begin too low, in a true metal by some tenths of an eV.", "The lowest plasmon is taken as the first energy at which ε₁ rises through zero with an ε₂ under 2, or under 5 if that zero is sharp. The strongest peak of energy loss can lie far higher. Over 8 eV ε₁ often grazes zero, so the plasmon can be many eV wide, and another zero could have counted. Its energy hasn't been tested against measurement."], "structure": {"cell": {"a": 5.975, "c": 11.191}, "sites": [["Cu", "4d", 0, 0.5, 0.25], ["Sn", "2a", 0, 0, 0], ["Te", "8i", 0.2162, 0.2162, 0.372]], "relaxed_in": "r²SCAN+rVV10", "starting_structure": "a calculated one from the Alexandria database"}, "values": {"unscreened_plasma_energy_of_free_electrons_eV": 3.65, "least_unscreened_plasma_energy_over_polarisations_eV": 3.5, "polarisation_of_plasmon_and_onset": "along c", "lowest_plasmon_eV": 15.7, "interband_onset_eV": null, "reflectance_percent": {"450 nm": 30, "550 nm": 22, "633 nm": 23, "650 nm": 25}, "permittivity_at_633_nm": {"ε1": 1.8, "ε2": 4.2}, "dip_in_reflectance": {"wavelength_nm": 580, "reflectance_percent": 20}, "interband_ε2": {"0.5 eV": 35, "0.75 eV": 24, "1 eV": 14, "1.25 eV": 7.5, "1.5 eV": 6.9, "2 eV": 4.0, "3 eV": 8.1, "5 eV": 8.5}, "colour_CIELAB": {"L*": 55, "a*": 3, "b*": -11, "C*": 12}, "sunlight_absorbed_by_an_opaque_piece_percent": 56, "daylight_through_a_10_nm_film_percent": 62, "width_of_hyperbolic_range_eV": 0.0, "absorption_of_a_small_sphere_in_water_um2_per_um3": {"400 to 700 nm": 16, "700 to 1350 nm": 17}, "mean_interband_ε2_from_800_to_2500_nm": 17}, "ground_state": {"method": "r²SCAN+rVV10", "program": "dft", "energy_above_hull_meV_per_atom": 57, "magnetic_order": "none"}, "notes_on_the_results": {"notes": ["The free electrons' plasma energy is 3.65 eV (3.5 across c and 3.9 along c). The plasmon is given for light polarised along c, where the crystal conducts best. That polarisation's ε₁ first rises through zero at 1.92 eV, but with an ε₂ of 3.9 that is too damped to count as a plasmon. With such a loss a zero counts only if its width is under a fifth of its energy, and this one's width is 1.00 eV. The lowest zero that is sharp, or has little loss, is the plasmon at 15.70 eV.", "Up to 8 eV, the mean ε₂ of the transitions between bands has local peaks of 8.4 at 3.0 eV and 12 at 4.3 eV. For light polarised along c, the ε₂ of the transitions between bands is already over 1 at 0.3 eV, the lowest energy that is looked at, so no onset is given. A clear window, in which it stays under 1 just above the plasmon, is looked for only where the plasmon lies under 5 eV.", "At 633 nm, depending on the polarisation, it reflects 22% across c and 25% along c, a contrast of 3 points.", "Between 0.5 and 5 eV, a small sphere of it in water absorbs with its most prominent peak at 1.68 eV, where its cross-section for each volume is 29 μm² per μm³ and ε is −2.2 + 5.1i for the polarisation that absorbs most. By 5 eV that cross-section has risen further, to 55. The sphere's plasmon needs ε₁ near −3.5 and a small ε₂.", "From 4.81 eV to 6.05 eV, ε₁ is negative for one polarisation and positive for another, and that is the widest of several such stretches. But to count as hyperbolic it has to be larger in size than ε₂ in both, and no such range is 0.05 eV wide. Within that stretch it comes nearest at 5.13 eV, where ε is −1.8 + 8.2i across c and 1.4 + 6.3i along c."]}, "run_times": {"this_property": ["r²SCAN+rVV10 single point with independent-particle optics (7 atoms, 288 k-points, 144-point k-mesh for the optics, 114 bands, k·p interpolation between the k-points): 80 s on 4 vCPUs (Intel Xeon)."]}}